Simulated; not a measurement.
{"formula": "Rb2HoGaI6", "space_group": "R-3", "property": "band gap", "method": {"name": "HSE06, without phonons or spin–orbit coupling, but for the values that name the coupling", "program": "our DFT code", "known_error": "In our tests on six semiconductors with 4f electrons in the core, HSE06's gap was narrower than the measured one, mostly an edge of absorption, by 0.35 eV on average and by up to 0.6."}, "notes": ["Real 4f levels can lie within the gap, and absorb light below it.", "Coordinates of k are in the reciprocal axes of the conventional cell.", "The remaining notes are on the crystal's structure and ground state.", "Ho is calculated as trivalent, with its 4f electrons held in the core, so their moment and levels are left out. Its PAW file is pslibrary's, regenerated with an added f projector that was set by agreement with VASP.", "The ground state's values with spin–orbit coupling are our DFT code's without it, plus the changes that VASP finds in r²SCAN, since our DFT code can't add it with our PAW files that hold 4f electrons in the core."], "caution": "The crystal's structure or ground state is in some doubt; see the notes after the results.", "values": {"band_gap_eV": 3.35, "gap_type": "direct", "valence_top_at": "zone-boundary point k = (0.5, 0, 0.5)", "conduction_bottom_at": "zone-boundary point k = (0.5, 0, 0.5)", "least_direct_gap_eV": 3.35, "band_gap_with_spin_orbit_eV": 3.23, "least_direct_gap_with_spin_orbit_eV": 3.23}, "structure": {"cell": {"a": 8.704, "c": 19.819}, "sites": [["Rb", "6c", 0, 0, 0.249], ["Ho", "3a", 0, 0, 0], ["Ga", "3b", 0, 0, 0.5], ["I", "18f", 0.0194, 0.4271, 0.752]], "relaxed_in": "r²SCAN+rVV10", "starting_structure": "a calculated one from the Alexandria database"}, "ground_state": {"method": "r²SCAN+rVV10", "program": "our DFT code", "energy_above_hull_meV_per_atom": 57, "band_gap_eV": 2.89, "band_gap_with_spin_orbit_eV": 2.77, "magnetic_order_without_4f_moments": "none"}, "notes_on_the_results": {"notes": ["The gap with spin–orbit coupling is HSE06's, less the 0.12 eV that the coupling takes from the gap in VASP's r²SCAN on this structure. That is only an estimate, and may be too wide, since VASP's band edges weren't searched for. The least direct gap with it is estimated in the same way. The coupling can't be added in our DFT code, since our PAW files with 4f electrons in the core are only scalar-relativistic.", "The remaining notes are on the crystal's structure and ground state.", "The crystal's relaxation moved far from the starting structure.", "The crystal's relaxation began in space group R3 with 10 atoms in the primitive cell, and ended within 0.03 Å of the higher symmetry of space group R-3.", "The ground state's band edges weren't searched for again with spin–orbit coupling, so its gap with that may be too wide."]}, "run_times": {"this_property": ["Our DFT code, HSE06 single point with band energies (10 atoms, 3×3×3 k-mesh, bands at 6 k-points): 3.0 min on 16 vCPUs (Intel Xeon)."]}}